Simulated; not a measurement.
{"formula": "Ag2PdF5", "space_group": "C2/c", "property": "effective masses", "method": {"name": "r²SCAN without spin–orbit coupling or phonons, as the bare bands' conductivity masses, averaged over each edge's carriers at 300 K", "program": "The DFT code and BoltzTraP2 26.3.1", "known_error": "We have no test on magnets or on bands as narrow as its electrons', whose masses depend strongly on the functional, and whose real carriers often hop as small polarons."}, "notes": ["A carrier's mass is the harmonic mean over directions.", "The distance to the next band is the least at one k-point, among the states within 0.1 eV of the edge.", "The moments are held in their order, which a real crystal may have lost at 300 K. Another order, even of nearly the same energy, can halve or double a heavy mass.", "Values are capped at 50 mₑ. A heavier mass is only rough, and the interpolation's noise can make it far too light.", "Coordinates of k are in the reciprocal axes of the conventional cell.", "The remaining notes are on the crystal's structure and ground state.", "r²SCAN can choose the wrong magnetic order, or give one to a crystal that really has none."], "caution": "Some of these results are doubtful; see the notes after them.", "structure": {"cell": {"a": 10.949, "b": 5.51, "c": 8.239, "beta": 112.91}, "sites": [["Ag", "8f", 0.1464, 0.4764, 0.3236], ["Pd", "4a", 0, 0, 0], ["F", "4e", 0, 0.1034, 0.25], ["F", "8f", 0.1353, 0.2506, 0.041], ["F", "8f", 0.1431, 0.2419, 0.5992]], "relaxed_in": "r²SCAN", "starting_structure": "a calculated one from the Alexandria database"}, "values": {"electron_mass_mₑ": 7.4, "electron_masses_by_direction_mₑ": {"along b": 2.6, "at 20° from [101]": "over 50", "at 3° from [10−1]": "over 50"}, "electron_density_of_states_mass_mₑ": 11, "effective_density_of_conduction_states_at_300_K_per_cm3": 9.6e+20, "conduction_bottom_at": "zone-boundary point k = (0.5, 0.5, 0)", "distance_to_the_next_conduction_band_of_its_spin_eV": 0.15, "hole_mass_mₑ": 1.5, "hole_masses_by_direction_mₑ": {"along c": 0.51, "along b": 16, "normal to the bc plane": "over 50"}, "hole_density_of_states_mass_mₑ": 6.8, "effective_density_of_valence_states_at_300_K_per_cm3": 4.5e+20, "valence_top_at": "zone-boundary point k = (0.5, 0.5, −0.5)", "distance_to_the_next_valence_band_of_its_spin_eV": 0.28}, "ground_state": {"method": "r²SCAN", "program": "dft", "energy_above_hull_meV_per_atom": 0, "magnetic_order": "antiferromagnetic"}, "notes_on_the_results": {"notes": ["Electrons, whose edge lies at the zone-boundary point k = (0.5, 0.5, 0): 2.59 mₑ along b, 63 at 20° from [101] and 170 at 3° from [10−1], with a harmonic mean of 7.36. Their density-of-states mass, with all bands and valleys, is 11.4 mₑ. At the edge's own wavevector, the next band of its spin lies 0.46 eV higher. Among the states within 0.1 eV of the edge, that vertical distance falls to about 0.15 eV.", "Holes, whose edge lies at the zone-boundary point k = (0.5, 0.5, −0.5): 0.51 mₑ along c, 15.9 along b and 85 normal to the bc plane, with a harmonic mean of 1.48. Their density-of-states mass, with all bands and valleys, is 6.84 mₑ. At the edge's own wavevector, the next band of its spin lies 0.49 eV lower. Among the states within 0.1 eV of the edge, that vertical distance falls to about 0.28 eV.", "HSE06 puts the valence top near k = (0.64, 0.38, −0.51), so the holes' masses may differ from these.", "The gap of these bands, 1.11 eV, is well under HSE06's, 2.74, so their edges may be other states than the real ones, or have other shapes.", "The remaining notes are on the crystal's structure and ground state.", "Without a U, the gap in r²SCAN of a compound with moments on an open d shell can be several times too narrow."]}, "run_times": {"this_property": ["r²SCAN single point with band energies, 5 runs (16 atoms, 200 k-points, spin-polarised): from 42 s (bands at 122 k-points) to 76 s (bands at 296 k-points) on 16 vCPUs (AMD EPYC), summing to 4.4 min.", "BoltzTraP2, band interpolation and Boltzmann transport (16 atoms, 14 bands, 647 irreducible k-points): 16 s on 4 vCPUs (AMD EPYC).", "Together these used 72 vCPU-minutes."]}}